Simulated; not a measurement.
{"material": "amorphous SiO₂/largely crystalline HfO₂ with an oxide layer of 50% Mg and 50% W, at 3.6×10¹⁴ cations/cm²", "family": "thinner and thicker dipole layers between amorphous silica and largely crystalline hafnia", "design": {"dopant": "Mg", "codopant": "W", "share": 50, "cations": 4}, "added_cations_1e14_per_cm2": {"Mg": 1.81, "W": 1.81}, "method": "Learned potentials made this structure. NEP89 quenched the two films, and PET-MAD relaxed them, and then, with every mass set to 25 u, melted the middle of the stack at 5000 K, held it at 3200 K for 4.5 ps, cooled it to 1400 K in 9 ps and then to 100 K, and relaxed it. r²SCAN at 500 eV (PAW, Γ point, dipole correction) then relaxed it for up to 12 steps, towards 0.12 eV/Å. Atoms tagged 0 stayed where the potentials put them, and those tagged 2 moved as one body. The undoped stacks' and crystalline oxides' values were calculated beforehand in the DFT code, with the same PAW files. A threshold shift is the vacuum step of a blank, which is the same stack with a layer of HfO₂, less this stack's. The blank's layer has as many cations as this one. What HSE06 adds to the blank is taken from a blank with eight. No cell was tested for whether bonds still join the silica to the hafnia.", "check_against_measurements": "At this dose the method failed its check. With La, Al and Y, mean shifts from the blank were 0.165 V off, where predicting no shift gives 0.166, though the three came out in the measured order. From the stack with no layer, which wasn't the check's zero, they were 0.05 V off. The measured values were interpolated or scaled from other doses, and the other elements and quantities are unchecked at this one. Measured with Mg alone, in other stacks: −0.2 V (Ritzenthaler et al., ICICDT 2015) and −0.5 V (Sato et al., VLSI Symposium 2008), both at unknown doses. No measured shift was compared for W.", "limits": "There is no silicon channel, gate metal or fixed charge, and the layer was put at the interface by hand. The potentials have no explicit long-range electrostatics. PET-MAD's energies favour large dipoles more than r²SCAN's do, so it probably exaggerates differences between layers. The slab's free faces can set its gap. The melt's height is fixed by an assumed volume for each oxide, which the added thickness mostly repeats.", "note": "This is one small glass. Its step scatters from glass to glass by 0.6 to 1.2 V, depending on the layer, so only the mean of many is a prediction. A state's shares are as the DFT code divides it among the atoms, and another division would give other shares.", "zero_of_the_shifts": "The blank only adds HfO₂ to HfO₂, which should shift nothing, yet its vacuum step lies 0.21 ± 0.05 V from that of the stack with no layer, for an unknown cause. So the zero of these shifts is unsure by about that much, and those from the blank were mostly more negative than the measured ones.", "threshold_shift_of_all_cells_V": {"mean": -0.209, "standard_error": 0.069, "cells": 128, "mean_from_the_stack_with_no_layer": 0.004}, "r2SCAN": {"vacuum_step_hafnia_less_silica_eV": -1.611, "slab_gap_eV": 3.556, "highest_filled_state_shares": {"O": 0.95, "Si": 0.03, "Hf": 0.0, "W": 0.0, "Mg": 0.02}, "lowest_empty_state_shares": {"O": 0.37, "Si": 0.02, "Hf": 0.08, "W": 0.53, "Mg": 0.0}, "threshold_shift_V": -0.257, "largest_force_left_eV_per_angstrom": 0.055, "dopants": {"Mg": {"effective_coordination_number": 4.15, "oxygen_bond_angstrom": 1.959, "share_of_its_oxygens_on_Si": 0.38, "share_of_its_oxygens_on_Hf": 0.5}, "W": {"effective_coordination_number": 4.32, "oxygen_bond_angstrom": 1.817, "share_of_its_oxygens_on_Si": 0.22, "share_of_its_oxygens_on_Hf": 0.67}}, "Si_O_Si_bridges": 46, "oxygens_on_one_Si": 4, "O_O_bonds": 0}, "structure_from_the_learned_potentials": {"cell_angstrom": [10.5, 10.5, 28.0], "elements": "O O O O Si O O Si Si Si O O Si O O O O Si Si O O O O O Si Si O Si O O O O O Si Si Si O Si Si Si Si O O O O O O Si O O O O O O O O O O Si Si Si O O Si O O Si O O O Si O O O Hf O O Hf O O O Hf O O Hf O Hf Hf O O O O Hf Hf Hf O O O Hf Hf O O O O O O O Hf Hf Hf Hf O O Hf Hf O O O O Hf O O Hf Hf O Hf O Hf O O O Hf O O O O O O Hf O O O O O W O O W Mg O Mg O O O O O", "tags": "010010111110011101101110100110101000000001110010011010100001000001101110212112121222212221121112211222222211111112221111121121121212121222221211111111111111", "positions_angstrom": [[6.782, 2.084, 7.437], [9.22, 8.337, 10.934], [2.41, 1.189, 8.234], [6.141, 0.869, 5.197], [1.064, 6.42, 11.936], [6.708, 7.78, 6.465], [4.887, 7.574, 12.072], [10.443, 0.972, 11.434], [10.201, 5.297, 9.694], [6.497, 7.779, 12.004], [2.405, 3.501, 11.738], [4.824, 8.987, 5.318], [7.979, 6.825, 6.884], [3.426, 3.116, 14.127], [4.541, 5.954, 10.077], [0.702, 6.399, 10.355], [10.348, 5.186, 8.119], [2.451, 0.386, 9.637], [8.331, 7.422, 9.869], [9.706, 1.882, 7.839], [1.353, 0.894, 10.674], [7.244, 6.528, 12.627], [8.716, 5.841, 10.093], [5.014, 4.557, 7.634], [4.777, 2.035, 10.358], [10.426, 5.354, 6.503], [1.465, 5.712, 6.052], [0.783, 3.652, 11.804], [2.185, 9.335, 9.248], [2.702, 5.34, 8.329], [0.127, 3.869, 10.323], [10.083, 3.88, 5.947], [0.022, 2.324, 12.34], [9.359, 0.531, 8.674], [7.016, 2.098, 5.824], [4.957, 0.007, 5.925], [5.346, 5.989, 5.375], [6.513, 0.741, 8.294], [1.21, 9.049, 7.957], [5.143, 7.518, 5.985], [9.977, 2.309, 6.293], [6.852, 7.863, 10.383], [10.218, 10.241, 12.43], [0.505, 5.038, 12.621], [9.336, 6.486, 6.008], [7.905, 10.429, 8.312], [3.846, 0.714, 10.309], [2.366, 6.455, 7.202], [0.948, 1.643, 5.958], [6.697, 9.096, 12.976], [6.138, 1.394, 9.738], [7.331, 5.355, 7.073], [0.531, 7.715, 12.698], [8.602, 1.874, 5.484], [4.193, 3.378, 9.618], [1.222, 7.476, 7.748], [6.362, 3.542, 5.424], [3.753, 7.246, 6.848], [2.174, 0.802, 6.638], [4.169, 6.226, 11.637], [5.979, 4.816, 6.354], [10.334, 9.829, 8.233], [5.356, 10.391, 7.523], [4.13, 4.898, 8.95], [1.809, 9.721, 6.61], [2.649, 6.438, 12.001], [3.771, 3.435, 12.639], [3.577, 0.885, 5.818], [9.345, 0.924, 10.242], [4.646, 4.906, 12.522], [9.767, 8.691, 12.457], [8.545, 7.534, 8.203], [7.636, 5.588, 20.976], [0.67, 1.682, 17.181], [2.384, 6.707, 21.273], [2.376, 6.994, 19.147], [8.94, 8.549, 13.861], [9.386, 1.456, 21.274], [0.695, 4.451, 17.154], [7.634, 8.114, 20.784], [9.008, 1.355, 15.262], [4.134, 4.123, 22.373], [4.126, 2.867, 20.79], [5.884, 8.08, 22.736], [2.384, 1.458, 21.274], [6.438, 7.435, 15.34], [5.886, 6.706, 21.268], [4.134, 9.372, 22.371], [2.387, 5.273, 22.803], [7.7, 6.528, 17.327], [9.443, 6.949, 19.146], [0.631, 8.114, 20.787], [7.661, 8.184, 18.594], [2.331, 0.429, 17.572], [4.159, 3.172, 18.693], [5.888, 5.272, 22.797], [0.632, 2.864, 20.792], [3.989, 1.875, 17.087], [5.655, 0.57, 17.11], [5.885, 1.456, 21.273], [9.385, 2.828, 22.744], [2.382, 8.08, 22.742], [5.884, 0.02, 22.799], [2.386, 0.022, 22.8], [4.134, 0.341, 20.981], [7.634, 2.864, 20.789], [7.871, 3.581, 13.866], [9.513, 5.61, 17.576], [7.655, 2.93, 18.697], [0.634, 3.051, 18.68], [4.187, 8.391, 18.618], [4.009, 7.013, 17.14], [4.869, 2.444, 11.927], [0.634, 9.369, 22.372], [7.635, 9.368, 22.37], [9.385, 0.019, 22.801], [6.054, 4.219, 18.366], [3.98, 9.834, 17.095], [5.84, 7.045, 19.089], [9.508, 0.37, 17.259], [9.34, 4.224, 18.993], [7.635, 0.339, 20.983], [2.323, 5.689, 17.611], [5.723, 5.83, 17.008], [9.384, 8.077, 22.739], [0.628, 8.37, 18.655], [2.384, 4.257, 19.05], [7.636, 4.122, 22.369], [5.781, 1.761, 19.091], [9.384, 5.271, 22.799], [2.403, 1.736, 19.141], [0.635, 4.12, 22.376], [0.746, 9.707, 17.061], [5.884, 2.831, 22.741], [2.376, 9.498, 19.003], [0.635, 0.337, 20.981], [0.637, 5.586, 20.983], [2.383, 2.831, 22.746], [9.387, 6.705, 21.27], [4.126, 8.116, 20.787], [9.45, 1.679, 19.081], [4.134, 5.59, 20.982], [6.094, 9.475, 18.379], [0.614, 6.922, 17.209], [7.829, 2.684, 15.361], [6.109, 2.14, 15.54], [9.314, 9.461, 18.77], [7.292, 8.854, 14.807], [6.522, 5.083, 13.549], [3.911, 4.512, 17.074], [4.505, 3.334, 15.593], [6.167, 10.157, 15.356], [7.621, 1.354, 17.385], [5.877, 4.812, 15.365], [8.354, 3.841, 16.7], [8.321, 9.206, 16.412]]}, "structure_after_r2SCAN": {"cell_angstrom": [10.5, 10.5, 28.0], "elements": "O O O O Si O O Si Si Si O O Si O O O O Si Si O O O O O Si Si O Si O O O O O Si Si Si O Si Si Si Si O O O O O O Si O O O O O O O O O O Si Si Si O O Si O O Si O O O Si O O O Hf O O Hf O O O Hf O O Hf O Hf Hf O O O O Hf Hf Hf O O O Hf Hf O O O O O O O Hf Hf Hf Hf O O Hf Hf O O O O Hf O O Hf Hf O Hf O Hf O O O Hf O O O O O O Hf O O O O O W O O W Mg O Mg O O O O O", "tags": "010010111110011101101110100110101000000001110010011010100001000001101110212112121222212221121112211222222211111112221111121121121212121222221211111111111111", "positions_angstrom": [[6.782, 2.084, 7.437], [9.245, 8.306, 10.908], [2.41, 1.189, 8.234], [6.141, 0.869, 5.197], [1.096, 6.373, 11.927], [6.708, 7.78, 6.465], [4.91, 7.564, 12.063], [10.464, 0.938, 11.429], [10.196, 5.268, 9.691], [6.518, 7.761, 11.936], [2.404, 3.484, 11.673], [4.824, 8.987, 5.318], [7.979, 6.825, 6.884], [3.424, 3.155, 14.065], [4.538, 5.983, 10.049], [0.727, 6.342, 10.354], [10.348, 5.186, 8.119], [2.467, 0.37, 9.627], [8.341, 7.403, 9.849], [9.706, 1.882, 7.839], [1.378, 0.851, 10.684], [7.279, 6.511, 12.54], [8.717, 5.824, 10.085], [5.014, 4.557, 7.634], [4.791, 2.027, 10.341], [10.426, 5.354, 6.503], [1.465, 5.712, 6.052], [0.783, 3.618, 11.787], [2.202, 9.322, 9.236], [2.702, 5.34, 8.329], [0.094, 3.835, 10.326], [10.083, 3.88, 5.947], [0.055, 2.285, 12.343], [9.359, 0.531, 8.674], [7.016, 2.098, 5.824], [4.957, 0.007, 5.925], [5.346, 5.989, 5.375], [6.513, 0.741, 8.294], [1.21, 9.049, 7.957], [5.143, 7.518, 5.985], [9.977, 2.309, 6.293], [6.855, 7.855, 10.321], [10.228, 10.204, 12.418], [0.52, 5.001, 12.622], [9.336, 6.486, 6.008], [7.905, 10.429, 8.312], [3.868, 0.702, 10.284], [2.366, 6.455, 7.202], [0.948, 1.643, 5.958], [6.785, 9.09, 12.861], [6.159, 1.399, 9.737], [7.331, 5.355, 7.073], [0.59, 7.694, 12.657], [8.602, 1.874, 5.484], [4.21, 3.385, 9.63], [1.222, 7.476, 7.748], [6.362, 3.542, 5.424], [3.753, 7.246, 6.848], [2.174, 0.802, 6.638], [4.194, 6.22, 11.617], [5.979, 4.816, 6.354], [10.334, 9.829, 8.233], [5.356, 10.391, 7.523], [4.13, 4.898, 8.95], [1.809, 9.721, 6.61], [2.68, 6.383, 12.028], [3.77, 3.43, 12.571], [3.577, 0.885, 5.818], [9.359, 0.917, 10.246], [4.689, 4.867, 12.428], [9.812, 8.649, 12.415], [8.545, 7.534, 8.203], [7.803, 5.664, 20.728], [0.82, 1.736, 16.949], [2.551, 6.783, 21.025], [2.534, 7.058, 18.909], [9.003, 8.45, 13.818], [9.553, 1.531, 21.026], [0.868, 4.5, 16.914], [7.8, 8.19, 20.536], [9.137, 1.299, 15.045], [4.301, 4.199, 22.125], [4.293, 2.943, 20.542], [6.051, 8.156, 22.488], [2.55, 1.534, 21.026], [6.416, 7.496, 15.253], [6.053, 6.782, 21.02], [4.3, 9.448, 22.123], [2.554, 5.349, 22.554], [7.864, 6.533, 17.082], [9.607, 7.01, 18.888], [0.798, 8.189, 20.538], [7.828, 8.237, 18.318], [2.484, 0.475, 17.336], [4.317, 3.243, 18.459], [6.054, 5.348, 22.548], [0.799, 2.94, 20.544], [4.15, 1.94, 16.873], [5.807, 0.645, 16.941], [6.052, 1.532, 21.024], [9.552, 2.904, 22.496], [2.549, 8.156, 22.494], [6.051, 0.096, 22.551], [2.552, 0.098, 22.552], [4.301, 0.417, 20.732], [7.801, 2.94, 20.54], [8.01, 3.482, 13.585], [9.683, 5.664, 17.312], [7.829, 3.01, 18.454], [0.804, 3.12, 18.429], [4.354, 8.448, 18.373], [4.15, 7.072, 16.91], [4.874, 2.41, 11.916], [0.801, 9.445, 22.123], [7.802, 9.444, 22.121], [9.552, 0.094, 22.553], [6.226, 4.262, 18.132], [4.15, 9.901, 16.878], [6.007, 7.098, 18.827], [9.67, 0.43, 17.072], [9.504, 4.29, 18.743], [7.802, 0.415, 20.734], [2.484, 5.754, 17.372], [5.873, 5.88, 16.757], [9.55, 8.153, 22.491], [0.784, 8.424, 18.412], [2.545, 4.328, 18.812], [7.803, 4.198, 22.121], [5.941, 1.82, 18.856], [9.55, 5.347, 22.55], [2.562, 1.8, 18.897], [0.802, 4.196, 22.127], [0.885, 9.759, 16.837], [6.05, 2.907, 22.492], [2.532, 9.56, 18.762], [0.802, 0.413, 20.733], [0.803, 5.662, 20.734], [2.55, 2.907, 22.498], [9.553, 6.781, 21.021], [4.293, 8.192, 20.538], [9.62, 1.745, 18.843], [4.3, 5.666, 20.733], [6.241, 9.537, 18.188], [0.781, 6.98, 16.967], [7.996, 2.666, 15.134], [6.265, 2.181, 15.347], [9.481, 9.528, 18.568], [7.349, 8.857, 14.692], [6.635, 4.947, 13.302], [4.086, 4.577, 16.853], [4.666, 3.362, 15.407], [6.322, 10.241, 15.164], [7.788, 1.413, 17.167], [6.058, 4.812, 15.143], [8.553, 3.856, 16.429], [8.382, 9.178, 16.308]]}, "run_times": ["melt and quench of 2 cells with the learned potential PET-MAD, 64 runs (156 atoms): 2,168 to 6,032 s each on 4 vCPUs (AMD EPYC, Intel Xeon).", "r²SCAN relaxation, 128 runs (156 atoms): 76 to 901 s each on 16 vCPUs (AMD EPYC, Intel Xeon).", "HSE06 single point, 4 runs (156 atoms): 387 to 695 s each on 16 vCPUs (AMD EPYC)."]}